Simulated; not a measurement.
{"property": "how strain changes a hop's barrier", "host": "zinc-blende GaSb", "formula": "GaSb", "defect": "an interstitial Zr", "symbol": "Zr_i", "method": "Plane-wave PAW DFT, in a supercell of 256 sites with one k-point away from Γ, Gaussian smearing of 0.01 eV and no symmetry, at 0 K and without vibrations, dispersion or spin–orbit coupling. The starts are the lowest form and the highest saddle of the lowest path for long-range travel that a search with elastic bands had found in r²SCAN, without strain and with an older build. r²SCAN relaxed the atoms to 0.005 eV/Å without strain, and to 0.01 at each strain of the series. The saddle, to twice those forces, came from a minimum-mode search that tested its curvature and order once but not its ends, and was mostly followed by relaxations across that mode and our own Newton steps along it. HSE06 and PBEsol each moved the atoms again, without strain. Each method has its own lattice and elastic constants, and its cutoff's middle is 450 eV in r²SCAN, 390 eV in HSE06 and 390 eV in PBEsol. Each relaxed cell was searched for lower electronic states, with an open shell's net spin held. A strained one starts from the unstrained structure and magnetic order, so another form may come lower under strain. Dipoles come from the stress less the perfect supercell's, averaged over the defect's own symmetry. Charged formation energies have Kumagai and Oba's correction, with r²SCAN's static permittivity and its slope in the strain. Their dipoles take the band edge's own slope, in place of the program's estimated offset. A barrier is a plain difference of energies.", "known_error": "This kind missed its check against measurements. The main methods missed five measured migration volumes, all small, by 93% of their mean size on average. Only one was in a host with a gap, germanium, where r²SCAN has the right sign but over twice the size. No saddle's anisotropy was checked. A migration volume can depend on the supercell's size, mostly in oxides and Ge. In r²SCAN a larger supercell changed 13 of 77 migration volumes by over 10% and 0.5 Å³, with a median of 19% among those. Ten of them were among the 32 in oxides, and two among the five in Ge.", "definitions": "Strain and stress are positive in tension. The conventional cell's a lies along x and its b in the plane of x and y, and tensors are listed as xx, yy, zz, yz, xz and xy. The elastic dipole is minus the formation energy's slope in the strain, with the atoms' chemical potentials fixed. The relaxation volume is that energy's slope in the pressure, where 1 Å³ is 6.24 meV/GPa. It's the crystal's change of volume at a fixed number of sites. An atom's listed neighbours are only its nearest, and may leave out bonds that are over about a tenth longer. A charged defect's values depend on where its electrons go, and have the Fermi level tied to the valence band's top unless they name the conduction band. Where a strain splits either edge, dipoles and slopes take its mean. The barrier is the saddle's energy over the lowest form's, which needn't lie beside it, and leaves out the defect's formation. The migration dipole is the saddle's less the mean over the lowest form's orientations, and a positive migration volume means that pressure raises the barrier. Under biaxial strain the crystal is a film on the named plane with a free face, and under uniaxial stress a bar along the named direction with free sides, both by linear elasticity. Slopes are for the printed orientation under each equivalent plane or direction. The series takes at each sign the one that lowers the energy most, as if the defect could turn, and does so for the form and the saddle separately, so it gives the easiest copy of this hop, which needn't be enough for long-range travel. The barrier's slopes hold only while a strain splits the lowest form's orientations by less than kT.", "notes": ["By the search, a change of spin on the way could lower the barrier.", "This charge needn't be the stable one at a given Fermi level."], "host_crystal": {"space_group": "F-43m", "a_b_c_Å": {"r²SCAN": [6.132, 6.132, 6.132], "HSE06": [6.141, 6.141, 6.141], "PBEsol": [6.111, 6.111, 6.111]}, "volume_per_atom_Å3": {"r²SCAN": 28.82, "HSE06": 28.94, "PBEsol": 28.53}, "bulk_modulus_GPa": {"r²SCAN": 54, "HSE06": 54, "PBEsol": 48}, "elastic_constants_in_r²SCAN_GPa": {"C11": 87, "C12": 37, "C44": 44}, "band_gap_eV": {"r²SCAN": 0.42, "HSE06": 0.73}, "gap_under_pressure_meV_per_GPa": {"r²SCAN": 141.1, "HSE06": 153.1}}, "lowest_form": {"charge": 1, "net_spin_μB": 3, "structure_in_r²SCAN": {"point_group_within_0.04_Å": "-43m", "in_words": "One Zr lies between the sites, with 4 Ga at 2.78 Å and 6 Sb at 3.14 Å. The largest moments, in μB, are 1.29 on Zr, 0.15 on Sb, 0.15 on Sb and 0.15 on Sb.", "nearest_atoms_Å": ["Zr 0.00 0.00 0.00", "Ga -1.60 -1.60 -1.60", "Ga 1.60 1.60 -1.60", "Ga 1.60 -1.60 1.60", "Ga -1.60 1.60 1.60", "Sb 0.00 0.00 3.14", "Sb 0.00 0.00 -3.14", "Sb 0.00 -3.14 0.00", "Sb 3.14 0.00 0.00", "Sb -3.14 0.00 0.00", "Sb 0.00 3.14 0.00"]}, "Bader_charges_and_volumes_in_r²SCAN": "Zr +1.17 e and 18.2 Å³; the perfect host's Ga +0.38 e and 20.9 Å³; the perfect host's Sb -0.38 e and 36.8 Å³", "elastic_dipole_eV": {"r²SCAN": [6.4, 6.4, 6.4, 0.0, 0.0, 0.0], "HSE06": [5.7, 5.7, 5.7, 0.0, 0.0, 0.0]}, "relaxation_volume_Å3": {"r²SCAN": 19.2, "HSE06": 17.0}, "relaxation_volume_with_the_Fermi_level_at_the_conduction_band_Å3": {"r²SCAN": 41.8, "HSE06": 41.6}}, "saddle": {"charge": 1, "net_spin_μB": 3, "structure_in_r²SCAN": {"point_group_within_0.04_Å": "3m", "in_words": "One Zr lies between the sites, with 3 Ga at 2.75 Å and 3 Sb at 2.82 Å. The largest moments, in μB, are 1.20 on Zr, 0.16 on Sb, 0.16 on Sb and 0.16 on Sb.", "nearest_atoms_Å": ["Zr 0.00 0.00 0.00", "Ga -2.50 -0.81 -0.81", "Ga 0.81 2.50 -0.81", "Ga 0.81 -0.81 2.50", "Sb -0.83 0.83 -2.56", "Sb -0.83 -2.56 0.83", "Sb 2.56 0.83 0.83"]}, "Bader_charges_and_volumes_in_r²SCAN": "Zr +1.13 e and 20.0 Å³", "elastic_dipole_eV": {"r²SCAN": [12.6, 12.6, 12.6, -0.4, 0.4, 0.4], "HSE06": [12.1, 12.1, 12.1, -0.3, 0.3, 0.3]}, "relaxation_volume_Å3": {"r²SCAN": 37.6, "HSE06": 36.2}, "relaxation_volume_with_the_Fermi_level_at_the_conduction_band_Å3": {"r²SCAN": 60.2, "HSE06": 60.7}}, "hop": {"largest_moves_between_its_ends": "Zr by (1.7, -1.3, -1.7) Å", "barrier_eV": {"r²SCAN": 1.84, "HSE06": 1.93, "PBEsol": 1.74}, "migration_dipole_eV": {"r²SCAN": [6.2, 6.2, 6.2, -0.4, 0.4, 0.4], "HSE06": [6.4, 6.4, 6.4, -0.3, 0.3, 0.3], "PBEsol": [6.8, 6.8, 6.8, 0.0, 0.0, 0.0]}, "migration_volume_Å3": {"r²SCAN": 18.4, "HSE06": 19.1, "PBEsol": 22.8}, "slopes_of_the_barrier": {"meV_per_%_of_biaxial_strain": {"(0 0 1), (0 1 0), (1 0 0)": {"r²SCAN": -71, "HSE06": -74, "PBEsol": -73}}, "meV_per_%_of_strain_under_uniaxial_stress": {"[1 1 0], [0 1 -1], [1 0 1]": {"r²SCAN": -38, "HSE06": -39, "PBEsol": -35}, "[1 -1 0], [1 0 -1], [0 1 1]": {"r²SCAN": -31, "HSE06": -33, "PBEsol": -35}}}, "classical_rates_with_an_assumed_prefactor_of_1e13_per_s": {"at_400_°C": {"log10_of_hops_per_s": {"r²SCAN": -0.8, "HSE06": -1.5, "PBEsol": 0.0}, "factor_at_1_GPa_of_pressure": {"r²SCAN": 0.14, "HSE06": 0.13, "PBEsol": 0.086}, "range_of_the_methods_in_decades": 1.5}}}, "agreement_of_the_methods": "Each of the defect's volumes and slopes has 2 to 3 methods. Of the 8 that aren't close to zero, they agree on every sign, and their range is a median 7% of the largest size.", "series_in_r²SCAN": {"hydrostatic_pressure": {"volume_change_%": [-1.5, 0.0, 1.5], "pressure_GPa": [0.83, 0.0, -0.77], "lowest_form": {"mean_distance_from_Zr_to_its_4_nearest_Ga_Å": [2.768, 2.778, 2.788]}, "saddle": {"mean_distance_from_Zr_to_its_3_nearest_Ga_Å": [2.742, 2.754, 2.766]}, "barrier_eV": [1.937, 1.845, 1.753]}, "biaxial_strain_on_(0 0 1)_unless_another_is_named": {"strain_%": [-2.0, -1.0, 0.0, 1.0, 2.0], "stress_GPa": [-1.99, -0.96, 0.0, 0.89, 1.71], "volume_change_per_unit_strain": 1.15, "lowest_form": {"mean_distance_from_Zr_to_its_4_nearest_Ga_Å": [2.763, 2.771, 2.778, 2.786, 2.793]}, "saddle": {"mean_distance_from_Zr_to_its_3_nearest_Ga_Å": [2.737, 2.745, 2.754, 2.763, 2.773]}, "barrier_eV": [1.952, 1.907, 1.845, 1.765, 1.669]}, "uniaxial_stress_along_[1 1 0]_unless_another_is_named": {"strain_%": [-1.0, 0.0, 1.0], "stress_GPa": [-0.92, 0.0, 0.87], "volume_change_per_unit_strain": 0.56, "lowest_form": {"mean_distance_from_Zr_to_its_4_nearest_Ga_Å": [2.775, 2.778, 2.782]}, "saddle": {"direction": ["[1 -1 0]", null, "[1 1 0]"], "mean_distance_from_Zr_to_its_3_nearest_Ga_Å": [2.752, 2.754, 2.761]}, "barrier_eV": [1.871, 1.845, 1.805]}}, "run_times": ["r²SCAN relaxation and search for lower states of the perfect supercell, in the DFT code (256 atoms): 336 s on 32 vCPUs (Intel Xeon).", "r²SCAN relaxation and search for lower states, in the DFT code (257 atoms): 840 s on 32 vCPUs (Intel Xeon 6975P-C).", "r²SCAN relaxations and searches for lower states under strain of the perfect supercell, in the DFT code, 4 runs (256 atoms): 1,083 to 1,959 s each on 32 vCPUs (AMD EPYC 9755).", "r²SCAN relaxations and searches for lower states under strain, in the DFT code (257 atoms): 8,883 s on 32 vCPUs (AMD EPYC 9755).", "r²SCAN saddle search and search for lower states, in the DFT code (257 atoms): 10,442 s on 32 vCPUs (AMD EPYC 9755).", "r²SCAN saddle searches and searches for lower states under strain, in the DFT code (257 atoms): 11,186 s on 32 vCPUs (Intel Xeon 6975P-C).", "HSE06 relaxation and search for lower states of the perfect supercell, in the DFT code (256 atoms): 101 s on one H100.", "HSE06 relaxation and search for lower states, in the DFT code (257 atoms): 118 s on one H100.", "HSE06 saddle search and search for lower states, in the DFT code (257 atoms): 194 s on one H100.", "PBEsol relaxation and search for lower states of the perfect supercell, in the DFT code (256 atoms): 371 s on 32 vCPUs (AMD EPYC 9755).", "PBEsol relaxation and search for lower states, in the DFT code (257 atoms): 848 s on 32 vCPUs (Intel Xeon Platinum 8488C).", "PBEsol saddle search and search for lower states, in the DFT code (257 atoms): 676 s on 32 vCPUs (Intel Xeon 6975P-C)."]}